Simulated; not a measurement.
{"formula": "C15H17N3O", "space_group": "P-1", "property": "band gap", "method": {"name": "HSE06, without phonons or spin–orbit coupling, but for the values that name the coupling", "program": "dft", "known_error": ""}, "notes": ["Coordinates of k are in the reciprocal axes of the conventional cell."], "structure": {"cell": {"a": 6.767, "b": 6.984, "c": 14.645, "alpha": 81.01, "beta": 82.1, "gamma": 65.63}, "sites": [["C", "2i", 0.0147, 0.1785, 0.3565], ["C", "2i", 0.0638, 0.0677, 0.7178], ["C", "2i", 0.0631, 0.0454, 0.2867], ["C", "2i", 0.1427, 0.308, 0.3595], ["C", "2i", 0.1612, 0.8057, 0.5774], ["C", "2i", 0.2173, 0.6625, 0.5031], ["C", "2i", 0.2357, 0.0529, 0.6516], ["C", "2i", 0.2303, 0.5174, 0.8445], ["C", "2i", 0.2457, 0.3231, 0.8893], ["C", "2i", 0.2831, 0.9227, 0.5817], ["C", "2i", 0.3937, 0.5265, 0.7769], ["C", "2i", 0.4108, 0.8553, 0.1984], ["C", "2i", 0.4199, 0.1336, 0.8689], ["C", "2i", 0.427, 0.9272, 0.9159], ["C", "2i", 0.4308, 0.6557, 0.2443], ["H", "2i", 0.0289, 0.1635, 0.7743], ["H", "2i", 0.0527, 0.4728, 0.3319], ["H", "2i", 0.0822, 0.71, 0.4596], ["H", "2i", 0.0937, 0.6602, 0.8625], ["H", "2i", 0.1076, 0.0668, 0.9706], ["H", "2i", 0.1178, 0.3213, 0.9421], ["H", "2i", 0.1723, 0.3103, 0.4307], ["H", "2i", 0.2517, 0.4993, 0.5331], ["H", "2i", 0.2487, 0.1704, 0.187], ["H", "2i", 0.2992, 0.2487, 0.3191], ["H", "2i", 0.2998, 0.6332, 0.9786], ["H", "2i", 0.3351, 0.1393, 0.6562], ["H", "2i", 0.3103, 0.7055, 0.0777], ["H", "2i", 0.3055, 0.6461, 0.2969], ["H", "2i", 0.3593, 0.6645, 0.4585], ["H", "2i", 0.3846, 0.6773, 0.7412], ["H", "2i", 0.4193, 0.9069, 0.5306], ["O", "2i", 0.4174, 0.2449, 0.0946], ["N", "2i", 0.2262, 0.7527, 0.0198], ["N", "2i", 0.2341, 0.0351, 0.2183], ["N", "2i", 0.2488, 0.9353, 0.9732]], "relaxed_in": "r²SCAN+rVV10", "starting_structure": "a measured one from the Crystallography Open Database"}, "values": {"band_gap_eV": 3.58, "gap_type": "indirect", "valence_top_at": "zone-boundary point k = (0, 0.5, 0.5)", "conduction_bottom_at": "zone-boundary point k = (0.5, 0, 0)", "least_direct_gap_eV": 3.7, "least_direct_gap_at": "zone-boundary point k = (0.5, 0, 0)", "band_gap_with_spin_orbit_eV": 3.58}, "ground_state": {"method": "r²SCAN+rVV10", "program": "dft", "energy_above_hull_meV_per_atom": 164, "band_gap_eV": 2.84, "magnetic_order": "none"}, "notes_on_the_results": {"notes": ["Spin–orbit coupling doesn't change the gap in r²SCAN on this structure, and so is taken not to change HSE06's."]}, "run_times": {"this_property": ["HSE06 single point with band energies (72 atoms, 18 k-points, bands at 6 k-points): 39 s on 32 vCPUs (Intel Xeon).", "r²SCAN single point, 2 runs (72 atoms): 11 s (72 k-points) and 12 s (18 k-points) on 16 vCPUs.", "r²SCAN single point with band energies, 2 runs (72 atoms, 18 k-points): 14 s (bands at 14 k-points) and 30 s (bands at 54 k-points) on 16 vCPUs (Intel Xeon).", "r²SCAN+SOC single point with band energies (72 atoms, 18 k-points, with a search for the band edges over many further k-points): 19 s on 16 vCPUs (AMD EPYC).", "Together these used 44 vCPU-minutes.", "Of these, the runs added for a study of the band edges with spin–orbit coupling (methods run: r²SCAN, r²SCAN+SOC) used 23 vCPU-minutes.", "A calculation may also rest on runs that weren't added for it."]}}